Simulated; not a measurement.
{"formula": "Sr2LaGa11O20", "space_group": "Cm", "property": "band gap", "method": {"name": "HSE06, without phonons or spin–orbit coupling, but for the values that name the coupling", "program": "dft", "known_error": "In our tests on crystals other than halides to which it gave 4 to 6 eV, HSE06 missed 14 measured band gaps by 0.4 eV on average, nearly always too narrow, and 28 edges of absorption by as much, either way."}, "notes": ["HSE06's band edges were sought on its k-mesh, at points where the ground state's bands lie at or near their edges, and where its own levels pointed to a narrower gap. So a place that symmetry doesn't fix is usually taken from those bands, and is only rough.", "Coordinates of k are in the reciprocal axes of the conventional cell."], "values": {"band_gap_eV": 4.56, "gap_type": "indirect", "valence_top_at": "near k = (0.67, 0, 0.33)", "conduction_bottom_at": "Γ", "least_direct_gap_eV": 4.6, "least_direct_gap_at": "Γ", "band_gap_with_spin_orbit_eV": 4.56}, "structure": {"cell": {"a": 15.292, "b": 11.657, "c": 5.089, "beta": 108.03}, "sites": [["Sr", "2a", -0.004, 0, 0.0175], ["Sr", "2a", 0.2738, 0, 0.2961], ["La", "2a", 0.5632, 0, 0.5754], ["Ga", "2a", 0.7781, 0, 0.2927], ["Ga", "4b", 0.1384, 0.1353, 0.6445], ["Ga", "4b", 0.1421, 0.2829, 0.1303], ["Ga", "4b", 0.28, 0.3675, 0.7909], ["Ga", "4b", 0.4203, 0.2861, 0.4495], ["Ga", "4b", 0.4235, 0.1372, 0.9317], ["O", "2a", 0.1935, 0, 0.7876], ["O", "2a", 0.3811, 0, 0.7705], ["O", "2a", 0.7083, 0, 0.9053], ["O", "2a", 0.8433, 0, 0.678], ["O", "4b", 0.0206, 0.1344, 0.6529], ["O", "4b", 0.0421, 0.3642, 0.9158], ["O", "4b", 0.1352, 0.1395, 0.2789], ["O", "4b", 0.1952, 0.3836, 0.4101], ["O", "4b", 0.2044, 0.2479, 0.8809], ["O", "4b", 0.3552, 0.3822, 0.1761], ["O", "4b", 0.3572, 0.2492, 0.6983], ["O", "4b", 0.4325, 0.1414, 0.3013]], "relaxed_in": "r²SCAN", "starting_structure": "a calculated one from the Materials Project"}, "ground_state": {"method": "r²SCAN", "program": "dft", "energy_above_hull_meV_per_atom": 8, "band_gap_eV": 3.46, "magnetic_order": "none"}, "notes_on_the_results": {"notes": ["Spin–orbit coupling doesn't change the gap in r²SCAN on this structure, and so is taken not to change HSE06's."]}, "run_times": {"this_property": ["HSE06 single point with band energies (34 atoms, 18 k-points, bands at 4 k-points): 45 s on 16 vCPUs (AMD EPYC).", "r²SCAN+SOC single point with band energies (34 atoms, 24 k-points, with a search for the band edges over many further k-points): 2.6 min on 16 vCPUs (AMD EPYC).", "Together these used 53 vCPU-minutes.", "Of these, the runs added for a study of the band edges with spin–orbit coupling (methods run: r²SCAN+SOC) used 41 vCPU-minutes.", "A calculation may also rest on runs that weren't added for it."]}}